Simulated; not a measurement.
{"formula": "MnPt5P", "space_group": "P4/mmm", "property": "magnetic ground state among collinear orders", "method": {"name": "r²SCAN", "program": "dft", "known_error": "On metals of V to Ni other than oxides and halides in our tests, it told rightly whether a magnet has a net moment or is an antiferromagnet in 82 of 96, made strong magnets' net moments 14% too large on average, and gave moments to 13 of 22 that have no magnetic order. Its competing phases and elements may have used any of our builds. Put on one zero, their energies agreed within 0.13 meV per atom in nine of ten, but about one magnetic run in fifty ended in another state."}, "notes": ["The moments are spins alone, and a site's is that within a sphere whose radius is about 0.4 of its atom's shortest bond.", "A label such as Pt1 counts that element's sites, in the structure's order.", "The values with spin–orbit coupling rest on a further run, with no atom moved and the spins started along c. All the others leave it out.", "The polarisation is averaged over about 0.1 eV.", "Moments that are too large can reverse the polarisation's sign, as they do in iron.", "In our tests r²SCAN made most magnetic metals' net moments too large, a few by over half. A weak moment can be several times too large, and even a large one may not be real."], "caution": "Some of these results are doubtful; see the notes after them.", "values": {"magnetic_order": "ferromagnetic", "kind_of_order_is_decided_in_this_method": true, "net_moment_μB_per_formula_unit": 4.72, "magnetisation_T": 0.52, "site_moments_μB": {"Mn": 4.2, "Pt1": 0.17, "Pt2": 0.09}, "spin_polarisation_at_fermi_level_percent": 19, "with_spin_orbit": {"sizes_of_spin_moments_μB": {"Mn": 4.19, "Pt": 0.1}, "net_spin_moment_μB_per_formula_unit": 4.67}, "without_it_on_the_same_k_points": {"sizes_of_spin_moments_μB": {"Mn": 4.2, "Pt": 0.1}, "net_spin_moment_μB_per_formula_unit": 4.7}, "list_of_orders": [{"order": "spins opposed in none of the Mn–Mn pairs at 3.91 Å and all at 6.94 Å", "energy_meV_per_magnetic_atom": -0.2}, {"order": "parallel spins", "energy_meV_per_magnetic_atom": 0}, {"order": "spins opposed in none of the Mn–Mn pairs at 3.91 Å and half at 6.94 Å", "energy_meV_per_magnetic_atom": 2.0}, {"order": "spins opposed in half of the Mn–Mn pairs at 3.91 Å and all at 6.94 Å", "energy_meV_per_magnetic_atom": 11.2}, {"order": "spins opposed in all of the Mn–Mn pairs at 3.91 Å and none at 6.94 Å", "energy_meV_per_magnetic_atom": 66}]}, "measured": ["Measured: ordered moment 3.051 μB (for Mn, 9 K, powder neutron diffraction).", "Measured: saturation moment per atom 0.6414 μB (layered tetragonal, single crystal, in a saturating field, 2 K, magnetisation)."], "structure": {"cell": {"a": 3.91, "c": 6.933}, "sites": [["Mn", "1a", 0, 0, 0], ["Pt", "1c", 0.5, 0.5, 0], ["Pt", "4i", 0, 0.5, 0.2909], ["P", "1d", 0.5, 0.5, 0.5]], "relaxed_in": "r²SCAN", "starting_structure": "a calculated one, made by putting other elements into a structure from the Materials Project or the Crystallography Open Database and relaxing it with the learned potential PET-OMat"}, "ground_state": {"method": "r²SCAN", "program": "dft", "energy_above_hull_meV_per_atom": 0}, "notes_on_the_results": {"notes": ["By their coarse meshes of k-points, the list's energies can be several meV off.", "This is the lowest state found from eight collinear starts. The list's distances and energies, per Mn, are from rougher runs with fewer k-points, on the structure relaxed from parallel spins. With the two compared states relaxed and with the full k-points, the best other state lies 7.6 meV per Mn higher. The list leaves out further states, from +22 up."]}}